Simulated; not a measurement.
{"formula": "CdSnP2", "space_group": "I-42d", "property": "the electronic and static permittivities, Born charges and optical vibrations at Γ", "method": {"name": "the dielectric response, starting from the crystal as relaxed in PBE", "program": "our DFT code", "as_run": ["Our DFT code calculated the response to a field and the vibrations at Γ by perturbation theory in PBE, for the relaxed crystal. The k-mesh may be coarse for the vibrations. It wasn't refined further, since a small error in their forces would change the static permittivity by under 4%."], "in_general": "Perturbation theory gives the electronic permittivity and, except in most magnets, the Born charges. Where it can't take the ground state's functional, another stands in. Harmonic vibrations give the ions' part. Against measurements, r²SCAN's electronic permittivity was typically 5% off (HSE06's 2%), at worst 31% high or 66% low, and the top frequency 3%. Across 120 crystals, r²SCAN's static permittivity was typically 4% off below 20, and 21% above. Our DFT code gives the electrons' response and force constants. A repeat uses VASP. Our own scripts take slopes where runs give only forces or Berry phases, impose symmetry and sum rules, find the modes, and apply Gonze and Lee's formulas.", "caveats": ["In our tests r²SCAN's ε∞ was 7% above measurement in GaAs, but 29% in Cu₂O, whose band edge has d states."]}, "notes": ["Our DFT code calculated the response to a field and the vibrations at Γ by perturbation theory in PBE, for the relaxed crystal. The k-mesh may be coarse for the vibrations. It wasn't refined further, since a small error in their forces would change the static permittivity by under 4%."], "caution": "Some of these results are doubtful; see the notes after them.", "values": {"electronic_permittivity": null, "static_permittivity": null, "refractive_index": null, "birefringence": null, "lowest_optical_vibration_at_Γ_in_cm⁻¹": null, "highest_vibration_at_Γ_without_the_longitudinal_shift_in_cm⁻¹": null, "highest_vibration_at_Γ_with_the_longitudinal_shift_in_cm⁻¹": null}, "structure": {"cell": {"a": 5.979, "c": 11.723}, "sites": [["Cd", "4a", 0, 0, 0], ["Sn", "4b", 0, 0, 0.5], ["P", "8d", 0.2562, 0.25, 0.125]], "relaxed_in": "PBE", "starting_structure": "a calculated one from the Materials Project"}, "notes_on_the_results": {"notes": ["This tool's values are printed only as calculated, and are too unsure to count as results. In PBE the least direct gap is only 0.25 eV, which is under the limit that we set for relying on the response to a field. The response to a field didn't converge with the k-points. Our DFT code puts the error of ε∞ at 8.7.", "Electronic permittivity ε∞, with the ions held: 13.29 in the plane of a and b and 14.20 along c, with a mean of 13.59. Well below the gap and above the vibrations, the mean gives a refractive index of 3.687, and the birefringence is 0.124, with the higher index for a field along c. In PBE, whose gaps are usually too narrow, the least direct gap is only 0.25 eV, so the index and the figures that follow from it may be too large. In our tests r²SCAN's ε∞ was 7% above measurement in GaAs, but 29% in Cu₂O, whose band edge has d states.", "Born charges in e, as means over directions: Cd +2.14, Sn +2.65, P −2.40.", "Static permittivity, with the ions free and the cell held: 16.3 in the plane of a and b and 17.1 along c, with a mean of 16.6. Of the 3.00 that the ions add to the mean, 0.91 comes from the vibration at 292 cm⁻¹ (kinetic energy 79% P and 18% Sn), 0.82 from that at 263 cm⁻¹ (82% P and 12% Cd) and 0.68 from that at 264 cm⁻¹ (86% P and 12% Cd). The lowest vibration that adds 0.1 or more is at 139 cm⁻¹ (50% Sn and 46% Cd), and adds 0.17. The polar vibrations' mean frequency, weighted by what each adds and taken over inverse squares, is 257 cm⁻¹. That leaves out those under 139 cm⁻¹, which together add only 0.06.", "Optical vibrations at Γ, without the longitudinal shift, in cm⁻¹: 57* (×2), 71*, 74, 90* (×2), 139* (×2), 165, 263*, 264* (×2), 270, 280, 292* (×2), 305, 314* (×2), 317, 327*. Those marked * are infrared-active. The lowest one's kinetic energy is 73% Cd, 15% Sn and 12% P, and the highest one's 88% P and 12% Sn. With the field that a long polar wave brings, the highest frequency in any direction is 334 cm⁻¹."], "on_the_method": {"caveats": ["This tool's values are printed only as calculated, and are too unsure to count as results.", "In PBE, whose gaps are usually too narrow, the least direct gap is only 0.25 eV, so the index and the figures that follow from it may be too large."]}}, "run_times": {"this_calculation": ["Our DFT code, PBE DFPT Γ-point phonons, permittivity and Born charges with their ground state (8 atoms, 200 k-points, 6,240-point non-uniform k-mesh for the field's response in a reduced basis): 11 min on 32 vCPUs (AMD EPYC).", "Our DFT code, PBE DFPT permittivity and Born charges with their ground state (8 atoms, 800 k-points, 13,600-point non-uniform k-mesh for the field's response in a reduced basis): 35 min on 32 vCPUs (AMD EPYC).", "Together these used 24 vCPU-hours."]}}